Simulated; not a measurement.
{"material": "ZrO2 with La on 3.12% of the cation sites and F on 1.56% of the anion sites, stress-free", "series": ["Fluorite oxides with 1 La on cation sites and 1 F on anion sites, in a cell of 32 formula units, stress-free: the host changes", "ZrO2 with 1 X on cation sites and 1 F on anion sites, in a cell of 32 formula units, stress-free: the element X changes", "ZrO2 with 1 La on cation sites and 1 X on anion sites, in a cell of 32 formula units, stress-free: the element X changes", "ZrO2 with n La on cation sites and n F on anion sites, in a cell of 32 formula units, stress-free: the number n changes"], "method": "Plane-wave PAW DFT in our DFT code, with static nuclei, in a neutral periodic cell of 32 formula units, Zr31LaO63F. Structures were searched with the learned potential PET-MAD, which also proposed the steps, and relaxed on r²SCAN+rVV10's forces at the k-point (¼, ¼, ¼). Values in r²SCAN, PBEsol and LDA are each relaxed again in that functional, on its own lattice, and HSE06's are single points on the r²SCAN+rVV10 structures. Energies, gaps and charges are taken on four k-points that include Γ, after a search for lower electronic states, which also tries spin in the main method, and in the others if the gap is narrow. A gap is between the last filled and the first empty level there, a defect's included. The smooth cutoff is centred at 570 eV, or 510 eV in HSE06. The cell's edges are free and its angles held, but for the monoclinic phase's own. The polar phase's long axis is a, its polar and spacer layers alternate along b, and its polar axis is c. Space groups are those of the pure oxides. Each phase was tested for a plateau by relaxing its atoms further, towards 0.001 eV/Å, and then its cell if they moved, and any fall of over 0.5 meV per formula unit was kept. The cations are in one fixed quasi-random arrangement. Coordinations are Hoppe's effective ones, with their weighted bond lengths. PET-MAD tried each compensating vacancy or guest anion on each site in turn, separately in each stress-free phase. The search for the tetragonal phase leans against forms in which Hf and Zr lose their eighth bond, and of two searches for a sevenfold phase, one that keeps it whole is preferred to one that half collapses. Two cells' levels are lined up by the mean electrostatic potential at their O atoms. There is no vibrational, surface or interface energy.", "known_errors": ["The checks against measurements give mean differences, for r²SCAN+rVV10 unless another method is named. Our marks were set beforehand. A value's is in brackets, and changes between compositions or stresses have to be within 50% of their size, with 80% going the right way.", "The polar phase's lattice constants, against measured ones of HfO2 with Ce, Y or Zr and of ZrO2: 0.6% off on 16 values (mark 1%). This met our marks.", "The HSE06 gap, against a film of Hf0.5Zr0.5O2: 6% too high on 1 value (mark 10%). This met our marks.", "The tetragonal phase's energy over the monoclinic's at 0 K, against the heats of that change in hot HfO2 and ZrO2: 28% too high on 2 values (mark 30%); the change is 98% off. This missed our marks.", "Whether the dopants with which one lab found a high remanent polarisation (Y, La, Sr, Ba, Nd, Sm and Er) favour polar over monoclinic HfO2, at 6.25%, more than those with a low one (Al, Ga, In, Mg, Co and Ni): 42 of 42 pairs go the right way. This met our marks. The order within either group wasn't tested.", "Which way HfO2's phases move with more Y, Sr, Ba, Mg or Ce, against experiment: 5 of 6 go the right way. This met our marks. The wrong one is Mg's.", "Other dopants weren't checked, nor the effects of vacancies or strain.", "VASP's r²SCAN+rVV10 differs by 6% on 23 energies (of 36 meV per formula unit on average).", "In undoped crystals, on 33 energies (of 47 meV per formula unit on average), the differences from the RPA are 6% for r²SCAN+rVV10, 33% for r²SCAN, 13% for PBEsol, 35% for LDA and 50% for HSE06.", "A doped cell's stress-free phases are searched twice, the second time harder. So a lower form may remain.", "Another quasi-random arrangement of the dopants changed 84 energies between phases by 24% on average, and 28 meV per formula unit at most."], "energy_over_the_polar_phase_meV_per_formula_unit": {"monoclinic (P2₁/c)": {"r²SCAN+rVV10": -26.2, "r²SCAN": -42.5, "PBEsol": -44.9, "LDA": -30.8, "HSE06": -55.1, "methods_agree_on_the_sign": "yes"}, "antipolar orthorhombic (Pbca)": {"r²SCAN+rVV10": -13.0, "r²SCAN": -9.1, "PBEsol": -10.9, "LDA": -12.7, "HSE06": -7.0, "methods_agree_on_the_sign": "yes"}, "tetragonal (P4₂/nmc)": {"r²SCAN+rVV10": 26.8, "r²SCAN": 30.1, "PBEsol": 25.3, "LDA": 10.2, "HSE06": 31.6, "methods_agree_on_the_sign": "yes"}}, "lowest_of_these": {"r²SCAN+rVV10": "monoclinic", "r²SCAN": "monoclinic", "PBEsol": "monoclinic", "LDA": "monoclinic", "HSE06": "monoclinic"}, "changes": {"from": "ZrO2, stress-free", "the monoclinic (P2₁/c) phase's energy over the polar phase's, in meV per formula unit": {"r²SCAN+rVV10": 8.0, "r²SCAN": 7.9, "PBEsol": 7.8, "LDA": 8.7, "HSE06": 7.6, "methods_agree_on_the_sign": "yes"}, "the antipolar orthorhombic (Pbca) phase's energy over the polar phase's, in meV per formula unit": {"r²SCAN+rVV10": 0.8, "r²SCAN": 0.9, "PBEsol": 0.3, "LDA": 0.5, "HSE06": 0.4, "methods_agree_on_the_sign": "too close to tell"}, "the tetragonal (P4₂/nmc) phase's energy over the polar phase's, in meV per formula unit": {"r²SCAN+rVV10": 0.0, "r²SCAN": -0.3, "PBEsol": -0.7, "LDA": 0.1, "HSE06": -0.1, "methods_agree_on_the_sign": "too close to tell"}, "the polar phase's gap, in eV": {"r²SCAN+rVV10": 0.0, "r²SCAN": 0.0, "PBEsol": -0.01, "LDA": -0.02, "HSE06": -0.01, "methods_agree_on_the_sign": "too close to tell"}, "the polar phase's last filled and first empty levels, in eV": {"HSE06": [-0.01, -0.01]}}, "phases": {"polar orthorhombic (Pca2₁)": {"search": "PET-MAD relaxed 91 starts, of which 91 kept this phase, and r²SCAN+rVV10 refined 11.", "r²SCAN+rVV10": {"a_b_c_A": [5.287, 5.083, 5.106], "volume_per_cation_site_A3": 34.31, "by_element": {"La": {"coordination": 7.0, "bond_A": 2.362, "bader_charge_e": 2.17}, "Zr": {"coordination": 6.7, "bond_A": 2.148, "bader_charge_e": 2.69}, "O": {"coordination": 3.4, "bond_A": 2.149, "bader_charge_e": -1.34}, "F": {"coordination": 2.9, "bond_A": 2.202, "bader_charge_e": -0.81}}, "mean_anion_shifts_from_fluorite_A": {"tetragonal_along_a": 0.358, "polar_along_c": 0.284, "antipolar_along_c": 0.279}, "rms_shift_from_the_pure_phase_A": 0.08}, "r²SCAN": {"a_b_c_A": [5.304, 5.094, 5.121]}, "PBEsol": {"a_b_c_A": [5.273, 5.072, 5.095]}, "LDA": {"a_b_c_A": [5.228, 5.038, 5.054]}, "gap_eV": {"r²SCAN+rVV10": 4.4, "r²SCAN": 4.4, "PBEsol": 3.86, "LDA": 3.88, "HSE06": 5.51}, "lowest_sites_found": [{"what": "F", "bonded_sites": ["La", "Zr", "Zr"], "nearest_dopant_A": 2.0}]}, "monoclinic (P2₁/c)": {"search": "PET-MAD relaxed 91 starts, of which 91 kept this phase, and r²SCAN+rVV10 refined 14.", "r²SCAN+rVV10": {"a_b_c_A": [5.304, 5.156, 5.249], "angles_deg": [90.0, 90.0, 99.0], "volume_per_cation_site_A3": 35.44, "by_element": {"La": {"coordination": 6.7, "bond_A": 2.348, "bader_charge_e": 2.16}, "Zr": {"coordination": 6.7, "bond_A": 2.144, "bader_charge_e": 2.68}, "O": {"coordination": 3.4, "bond_A": 2.147, "bader_charge_e": -1.34}, "F": {"coordination": 2.7, "bond_A": 2.235, "bader_charge_e": -0.81}}}, "r²SCAN": {"a_b_c_A": [5.351, 5.183, 5.24], "angles_deg": [90.0, 90.0, 99.3]}, "PBEsol": {"a_b_c_A": [5.314, 5.157, 5.226], "angles_deg": [90.0, 90.0, 99.5]}, "LDA": {"a_b_c_A": [5.253, 5.113, 5.198], "angles_deg": [90.0, 90.0, 99.4]}, "gap_eV": {"r²SCAN+rVV10": 4.17, "r²SCAN": 4.19, "PBEsol": 3.63, "LDA": 3.63, "HSE06": 5.25}, "last_filled_and_first_empty_levels'_shifts_from_the_polar_phase_eV": {"HSE06": [-0.01, -0.28]}, "lowest_sites_found": [{"what": "F", "bonded_sites": ["La", "Zr", "Zr"], "nearest_dopant_A": 2.1}]}, "antipolar orthorhombic (Pbca)": {"search": "PET-MAD relaxed 91 starts, of which 91 kept this phase, and r²SCAN+rVV10 refined 13.", "r²SCAN+rVV10": {"a_b_c_A": [5.273, 5.057, 5.107], "volume_per_cation_site_A3": 34.05, "by_element": {"La": {"coordination": 6.9, "bond_A": 2.366, "bader_charge_e": 2.16}, "Zr": {"coordination": 6.8, "bond_A": 2.151, "bader_charge_e": 2.69}, "O": {"coordination": 3.4, "bond_A": 2.151, "bader_charge_e": -1.34}, "F": {"coordination": 2.6, "bond_A": 2.227, "bader_charge_e": -0.81}}}, "r²SCAN": {"a_b_c_A": [5.283, 5.07, 5.122]}, "PBEsol": {"a_b_c_A": [5.26, 5.047, 5.095]}, "LDA": {"a_b_c_A": [5.222, 5.011, 5.053]}, "gap_eV": {"r²SCAN+rVV10": 4.26, "r²SCAN": 4.26, "PBEsol": 3.73, "LDA": 3.74, "HSE06": 5.38}, "last_filled_and_first_empty_levels'_shifts_from_the_polar_phase_eV": {"HSE06": [-0.06, -0.19]}, "lowest_sites_found": [{"what": "F", "bonded_sites": ["La", "Zr", "Zr"], "nearest_dopant_A": 2.1}]}, "tetragonal (P4₂/nmc)": {"search": "PET-MAD relaxed 91 starts, of which 91 kept this phase, and r²SCAN+rVV10 refined 8.", "r²SCAN+rVV10": {"a_b_c_A": [5.222, 5.103, 5.105], "volume_per_cation_site_A3": 34.01, "by_element": {"La": {"coordination": 7.8, "bond_A": 2.404, "bader_charge_e": 2.15}, "Zr": {"coordination": 6.6, "bond_A": 2.153, "bader_charge_e": 2.7}, "O": {"coordination": 3.3, "bond_A": 2.157, "bader_charge_e": -1.35}, "F": {"coordination": 2.9, "bond_A": 2.228, "bader_charge_e": -0.81}}, "rms_shift_from_the_pure_phase_A": 0.1, "share_of_Hf_and_Zr_with_eight_bonds_of_those_that_vacancies_allow": 0.97}, "r²SCAN": {"a_b_c_A": [5.25, 5.114, 5.117]}, "PBEsol": {"a_b_c_A": [5.199, 5.09, 5.092]}, "LDA": {"a_b_c_A": [5.13, 5.052, 5.053]}, "gap_eV": {"r²SCAN+rVV10": 4.51, "r²SCAN": 4.53, "PBEsol": 3.94, "LDA": 3.91, "HSE06": 5.63}, "last_filled_and_first_empty_levels'_shifts_from_the_polar_phase_eV": {"HSE06": [-0.12, 0.0]}, "lowest_sites_found": [{"what": "F", "bonded_sites": ["Zr", "Zr", "Zr", "Zr"], "nearest_dopant_A": 4.3}]}, "non-polar orthorhombic (Pbcn)": {"search": "PET-MAD relaxed 91 starts, of which 90 kept this phase, and r²SCAN+rVV10 refined 17.", "not_found": "In r²SCAN+rVV10 it relaxed to a structure nearer to the polar phase. It ended 0.08 Å rms from the pure polar phase, with 0 atoms over 0.7 Å from its sites, and 3% of the way to the antipolar phase. That end lies at +0.0 meV per formula unit from the polar phase."}}, "r²SCAN+rVV10_structure_of_the_polar_phase": {"cell_A": [[10.574, 0.0, 0.0], [0.0, 10.166, 0.0], [0.0, 0.0, 10.213]], "fractional_positions": {"La": "0.0100 0.0075 0.0063", "Zr": "0.0163 0.0086 0.5004; 0.9862 0.2468 0.2536; 0.9854 0.2423 0.7501; 0.0144 0.5093 0.9997; 0.0180 0.5072 0.4968; 0.9844 0.7408 0.2533; 0.9876 0.7319 0.7366; 0.2378 0.0101 0.2554; 0.2359 0.0087 0.7489; 0.2658 0.2414 0.9991; 0.2649 0.2420 0.5012; 0.2357 0.5107 0.2481; 0.2350 0.5068 0.7514; 0.2687 0.7413 0.9992; 0.2684 0.7431 0.5006; 0.5160 0.0084 0.0006; 0.5166 0.0098 0.4994; 0.4843 0.2435 0.2498; 0.4847 0.2400 0.7500; 0.5125 0.5062 0.0001; 0.5150 0.5084 0.4998; 0.4844 0.7437 0.2502; 0.4852 0.7419 0.7493; 0.7357 0.0119 0.2491; 0.7344 0.0089 0.7480; 0.7626 0.2460 0.0014; 0.7658 0.2414 0.5007; 0.7343 0.5092 0.2519; 0.7335 0.5062 0.7480; 0.7564 0.7333 0.0004; 0.7640 0.7429 0.5008", "O": "0.1406 0.1518 0.1346; 0.1161 0.1456 0.3789; 0.1337 0.1421 0.6245; 0.1263 0.1555 0.8698; 0.0663 0.4153 0.1823; 0.1838 0.4092 0.4280; 0.0671 0.4102 0.6783; 0.1852 0.4140 0.9337; 0.1344 0.6481 0.1239; 0.1175 0.6447 0.3755; 0.1355 0.6424 0.6229; 0.1124 0.6424 0.8720; 0.0747 0.9083 0.2080; 0.1893 0.9145 0.4424; 0.0646 0.9082 0.6856; 0.1939 0.9023 0.9219; 0.3863 0.1076 0.1259; 0.3677 0.1091 0.3774; 0.3854 0.1065 0.6255; 0.3679 0.1038 0.8761; 0.3198 0.3449 0.1791; 0.4331 0.3420 0.4300; 0.3158 0.3397 0.6809; 0.4328 0.3404 0.9281; 0.3858 0.6074 0.1259; 0.3663 0.6079 0.3751; 0.3848 0.6058 0.6255; 0.3655 0.6063 0.8749; 0.3207 0.8436 0.1781; 0.4346 0.8429 0.4276; 0.3200 0.8399 0.6794; 0.4415 0.8378 0.9308; 0.6323 0.1455 0.1252; 0.6166 0.1447 0.3751; 0.6346 0.1439 0.6249; 0.6127 0.1410 0.8754; 0.5677 0.4097 0.1783; 0.6833 0.4096 0.4297; 0.5657 0.4081 0.6788; 0.6810 0.4100 0.9280; 0.6334 0.6440 0.1269; 0.6150 0.6453 0.3769; 0.6348 0.6431 0.6265; 0.6135 0.6413 0.8763; 0.5721 0.9083 0.1788; 0.6849 0.9101 0.4285; 0.5683 0.9087 0.6774; 0.6928 0.9087 0.9291; 0.8743 0.1227 0.1367; 0.8670 0.1062 0.3793; 0.8853 0.1058 0.6259; 0.8557 0.1185 0.8696; 0.8190 0.3511 0.1781; 0.9325 0.3420 0.4300; 0.8172 0.3414 0.6778; 0.9350 0.3414 0.9311; 0.8828 0.6115 0.1224; 0.8654 0.6082 0.3737; 0.8841 0.6029 0.6202; 0.8625 0.6032 0.8719; 0.8272 0.8512 0.1664; 0.9339 0.8377 0.4352; 0.8181 0.8383 0.6821", "F": "0.9324 0.8164 0.9207"}}, "run_times": ["one phase's search with PET-MAD, and its r²SCAN+rVV10 relaxations in our DFT code, 10 runs (96 atoms): 410 to 1,825 s each on 8 vCPUs (AMD EPYC, Intel Xeon).", "tighter r²SCAN+rVV10 relaxations of the phases in our DFT code, 4 runs (96 atoms): 57 to 87 s each on 8 vCPUs (Intel Xeon).", "r²SCAN+rVV10 single points in our DFT code, with a search for lower electronic states and Bader charges (96 atoms): 1,716 s on 8 vCPUs (AMD EPYC 9755).", "the phases, bands and saddle relaxed again in r²SCAN, in our DFT code, with steps from PET-MAD (96 atoms): 3,264 s on 8 vCPUs (Intel Xeon).", "tighter r²SCAN relaxations of the phases in our DFT code (96 atoms): 395 s on 8 vCPUs (Intel Xeon).", "r²SCAN single points in our DFT code, with a search for lower electronic states (96 atoms): 519 s on 8 vCPUs (AMD EPYC).", "the phases, bands and saddle relaxed again in PBEsol, in our DFT code, with steps from PET-MAD (96 atoms): 1,142 s on 8 vCPUs (Intel Xeon).", "tighter PBEsol relaxations of the phases in our DFT code (96 atoms): 379 s on 8 vCPUs (Intel Xeon).", "PBEsol single points in our DFT code, with a search for lower electronic states (96 atoms): 157 s on 8 vCPUs (Intel Xeon).", "the phases, bands and saddle relaxed again in LDA, in our DFT code, with steps from PET-MAD (96 atoms): 1,441 s on 8 vCPUs (Intel Xeon).", "tighter LDA relaxations of the phases in our DFT code (96 atoms): 216 s on 8 vCPUs (Intel Xeon).", "LDA single points in our DFT code, with a search for lower electronic states (96 atoms): 194 s on 8 vCPUs (AMD EPYC).", "HSE06 single points in our DFT code, with a search for lower electronic states (96 atoms): 58 s on one H100."]}